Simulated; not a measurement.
{"formula": "Ir", "space_group": "Fm-3m", "property": "the elastic constants, and the bulk, shear and Young's moduli", "method": {"name": "small strains, starting from the crystal as relaxed in optB86b-vdW", "program": "VASP 6.6.1", "run_in": "optB86b-vdW", "as_run": ["VASP strained the relaxed crystal, in optB86b-vdW."], "in_general": "The cell is strained slightly along each independent direction, its atoms are relaxed, and the elastic constants are read from the stresses, in the ground state's own method and magnetic order. The moduli are Hill's means for a dense polycrystal at 0 K. They say how a perfect crystal gives at first, and nothing of when it yields or breaks. Our DFT code, VASP or ABINIT gives the forces and stresses, and our own scripts fit the constants to them. Outside our DFT code they also relax the atoms, and they correct VASP's stress for its cutoff."}, "notes": ["VASP strained the relaxed crystal, in optB86b-vdW."], "structure": {"cell": {"a": 3.853}, "sites": [["Ir", "4a", 0, 0, 0]], "relaxed_in": "optB86b-vdW", "starting_structure": "a measured one from the Crystallography Open Database"}, "values": {"bulk_modulus_in_GPa": 368, "shear_modulus_in_GPa": 229, "Young's_modulus_in_GPa": 569}, "notes_on_the_results": {"notes": ["Elastic constants in GPa (atoms relaxed under strains of about 2%): C₁₁ = 610, C₁₂ = 246, C₄₄ = 267.", "A polycrystal, by Hill's mean: bulk modulus 368 GPa, shear modulus 229 GPa, Young's modulus 569 GPa, Poisson's ratio 0.24."]}, "run_times": {"this_calculation": ["The learned potential PET-OMat, finite-difference Hessian to precondition DFT's relaxation, 2 runs (1 atom): 1 s each on 4 vCPUs (AMD EPYC).", "VASP, optB86b-vdW relaxation in a fixed cell for the elastic constants, 2 runs (1 atom, 30×30×30 k-mesh, 1 step): 95 to 98 s each on 16 vCPUs (Intel Xeon).", "Together these used 52 vCPU-minutes."]}}